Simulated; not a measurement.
{"formula": "KTlF2", "space_group": "P2_1/m", "property": "electric field gradients and quadrupole couplings", "method": {"name": "r²SCAN", "program": "dft", "known_error": "In our tests on 74 crystals, 83 quadrupole couplings of various elements lay typically 10% from the measured ones, and within 25% four times in five, though small ones can be far off."}, "notes": ["The gradients are for atoms at rest. Vzz is the tensor's principal value of largest size. A coupling is the size of eQVzz/h, for the isotope's tabulated quadrupole moment Q (Stone, IAEA, INDC(NDS)-0833, 2021). A site's number counts its element's sites in the structure's order.", "Spin–orbit coupling is left out, which can move the gradients at and beside Tl. In our tests it moved some heavy elements' by next to nothing, and Bi's in Bi₂Se₃ by over half.", "We haven't compared a gradient at Tl with measurement, so the known error doesn't cover it.", "The remaining notes are on the crystal's structure and ground state.", "Without spin–orbit coupling, the gap in r²SCAN of a halide of Tl or Pb is typically about 10% too narrow.", "With spin–orbit coupling a gap in r²SCAN is usually too narrow, so it needn't be nearer the real one than the gap without."], "structure": {"cell": {"a": 5.41, "b": 5.314, "c": 5.63, "beta": 91.09}, "sites": [["K", "2e", 0.0015, 0.25, 0.2617], ["Tl", "2e", 0.5088, 0.25, 0.7729], ["F", "2e", 0.0337, 0.25, 0.747], ["F", "2e", 0.5028, 0.25, 0.3392]], "relaxed_in": "r²SCAN", "starting_structure": "a calculated one from the Open Quantum Materials Database"}, "values": {"sites": {"K": {"Vzz_1e21_V_per_m2": -1.01, "asymmetry": 0.71, "Vzz_axis": "along b (towards a neighbouring F)", "isotope": "39K", "quadrupole_coupling_size_MHz": 1.47, "highest_NQR_line_MHz": 0.796}, "Tl": {"Vzz_1e21_V_per_m2": -10.5, "asymmetry": 0.47}, "F1": {"Vzz_1e21_V_per_m2": 1.81, "asymmetry": 0.34}, "F2": {"Vzz_1e21_V_per_m2": -1.56, "asymmetry": 0.55}}}, "ground_state": {"method": "r²SCAN", "program": "dft", "energy_above_hull_meV_per_atom": 24, "magnetic_order": "none"}, "run_times": {"this_property": ["r²SCAN single point with electric field gradients (8 atoms, 250 k-points): 8 s on 4 vCPUs (Intel Xeon)."]}}